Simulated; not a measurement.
{"formula": "VCr2Ru", "space_group": "F-43m", "property": "magnetocrystalline anisotropy and orbital moments", "method": {"name": "r²SCAN with spin–orbit coupling, by second variation with a local stand-in for r²SCAN's exchange–correlation kernel in the spins' response", "program": "dft", "known_error": "We haven't tested its orbital moments against measurements."}, "notes": ["Orbital moments are means over a site's atoms, within atomic spheres, in second variation, and positive where parallel to the atom's spin.", "The finest k-mesh has 729 points, with 43 empty bands and a smearing of 0.1 eV.", "The remaining notes are on the crystal's structure and ground state.", "r²SCAN puts the magnetic metals Cr, Fe and Co too low in energy beside many of their compounds, so one that has been made can seem unstable, most of all where that element is among its competing phases.", "r²SCAN can give a metal moments that are too large, or that the real one lacks, and can choose the wrong order."], "values": {"anisotropy_constant_MJ_per_m3": null, "spin_magnetisation_T": 0.23, "orbital_moments_μB": {"spins along a": {"V": -0.016, "Cr1": -0.003, "Cr2": -0.007, "Ru": 0.034}}}, "structure": {"cell": {"a": 5.964}, "sites": [["V", "4a", 0, 0, 0], ["Cr", "4b", 0.5, 0.5, 0.5], ["Cr", "4c", 0.25, 0.25, 0.25], ["Ru", "4d", 0.75, 0.75, 0.75]], "relaxed_in": "r²SCAN", "starting_structure": "a calculated one from the Open Quantum Materials Database"}, "ground_state": {"method": "r²SCAN", "program": "dft", "energy_above_hull_meV_per_atom": 97, "magnetic_order": "ferrimagnetic"}, "notes_on_the_results": {"notes": ["In the calculated order, spins are opposed in all of the Cr1–Cr2 pairs at 2.58 Å and in all of the Cr2–V pairs at 2.58 Å. An element's sites are numbered as they come in the structure. The real crystal's pattern can be another.", "Spin–orbit coupling is added to the collinear state by second variation. In r²SCAN the spin moments within atomic spheres are V 1.21, Cr1 2.49, Cr2 −2.40, Ru −0.35 μB.", "The crystal and its order are cubic, so to second order in the coupling no direction is favoured. The fourth-order constant that is left isn't calculated. In a metal it is usually some hundredths of a MJ/m³, but can be much more where an atom has a large orbital moment."]}, "run_times": {"this_property": ["r²SCAN single point with force-theorem magnetic anisotropy (4 atoms, 9×9×9 k-mesh, spin-polarised): 36 s on 4 vCPUs (AMD EPYC)."]}}